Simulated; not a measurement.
{"formula": "CrPd", "space_group": "Pnma", "property": "Bader charges", "method": {"name": "r²SCAN, with Bader's analysis of the density", "program": "our DFT code", "known_error": "In our tests on over 100 crystals, our DFT code's and VASP's mean charges of an element differed by 0.01 e in the median, and by about 0.3 e at most, in perchlorates, where our DFT code's match a calculation with all the electrons."}, "notes": ["A Bader charge is not an oxidation state: in a salt it's usually smaller, and in an alloy it also counts how the atoms share the space.", "Our own script averages the atoms' charges, and gives any maximum of the density on a bond between two like atoms of a non-metal or metalloid to those atoms.", "Electrons between the atoms, as in an electride, count as an atom's unless the density has a maximum there.", "The remaining notes are on the crystal's structure and ground state.", "r²SCAN puts the magnetic metals Cr, Fe and Co too low in energy beside many of their compounds, so one that has been made can seem unstable, most of all where that element is among its competing phases.", "A non-collinear magnetic order, of which none was calculated, may be lower.", "r²SCAN can give a metal moments that are too large, or that the real one lacks, and can choose the wrong order.", "r²SCAN's large moments on Cr made several metals' volumes over 5% too large in our tests."], "caution": "The crystal's structure or ground state is in some doubt; see the notes after the results.", "values": {"mean_charges_e": {"Cr": 0.78, "Pd": -0.78}, "mean_basin_volumes_Å3": {"Cr": 11.6, "Pd": 18.0}}, "structure": {"cell": {"a": 9.689, "b": 4.484, "c": 5.447}, "sites": [["Cr", "4c", 0.0782, 0.25, 0.2321], ["Cr", "4c", 0.3265, 0.25, -0.0023], ["Pd", "4c", 0.0761, 0.25, 0.7308], ["Pd", "4c", 0.3283, 0.25, 0.4953]], "relaxed_in": "r²SCAN", "starting_structure": "a calculated one from the Alexandria database"}, "ground_state": {"method": "r²SCAN", "program": "our DFT code", "energy_above_hull_meV_per_atom": 48, "magnetic_order": "antiferromagnetic"}, "notes_on_the_results": {"notes": ["The remaining notes are on the crystal's structure and ground state.", "The crystal lies 48 meV per atom above another structure of this formula, one built by analogy with a form of CrPt, in space group P4/mmm.", "In its magnetic order, a distortion strains the crystal by up to 0.7% and shifts atoms by up to 0.04 Å, which is averaged out in the structure that is given."]}, "run_times": {"this_property": ["Our DFT code, r²SCAN single point with Bader charges (32 atoms, 192 k-points, spin-polarised): 3.5 min on 16 vCPUs (Intel Xeon)."]}}